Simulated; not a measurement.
{"formula": "KAg2OsCl8", "space_group": "P-1", "property": "magnetic ground state among collinear orders", "method": {"name": "r²SCAN+rVV10", "program": "dft", "known_error": "On insulators without a U in our tests, it told rightly whether a magnet has a net moment or is an antiferromagnet in 124 of 135, missed measured ordered moments by 0.4 μB on average, and gave an order to 9 of 22 that really have none. Its competing phases and elements may have used any of our builds. Put on one zero, their energies agreed within 0.13 meV per atom in nine of ten, but about one magnetic run in fifty ended in another state."}, "notes": ["The moments are spins alone, and a site's is that within a sphere whose radius is about 0.4 of its atom's shortest bond. That holds only a third to three quarters of a 4d or 5d ion's spin.", "A label such as Cl1 counts that element's sites, in the structure's order.", "The values with spin–orbit coupling rest on a further run, with no atom moved and the spins started along c. All the others leave it out.", "The ground state's two gaps alone don't show whether spin–orbit coupling has inverted the bands.", "Without a U, the gap in r²SCAN+rVV10 of a compound with moments on an open d shell can be several times too narrow.", "The magnetic orders were compared without spin–orbit coupling, which is strong on Os, and can change which is lowest."], "caution": "Some of these results are doubtful; see the notes after them.", "structure": {"cell": {"a": 5.825, "b": 6.489, "c": 8.41, "alpha": 91.37, "beta": 91.78, "gamma": 112.3}, "sites": [["K", "1a", 0, 0, 0], ["Ag", "2i", 0.0351, 0.5186, 0.2227], ["Os", "1b", 0, 0, 0.5], ["Cl", "2i", 0.2144, 0.7649, 0.4874], ["Cl", "2i", 0.2563, 0.2317, 0.318], ["Cl", "2i", 0.2687, 0.2133, 0.702], ["Cl", "2i", 0.3017, 0.7023, 0.9831]], "relaxed_in": "r²SCAN+rVV10", "starting_structure": "a calculated one from the Alexandria database"}, "values": {"magnetic_order": "antiferromagnetic", "kind_of_order_is_decided_in_this_method": true, "net_moment_μB_per_formula_unit": 0.0, "site_moments_μB": {"Os": [1.42, -1.42], "Cl1": [0.06, -0.06], "Cl2": [0.08, -0.08], "Cl3": [0.09, -0.09], "Cl4": [0.03, -0.03]}, "with_spin_orbit": {"sizes_of_spin_moments_μB": {"Os": 1.35}}, "without_it_on_the_same_k_points": {"sizes_of_spin_moments_μB": {"Os": 1.42}}, "list_of_orders": [{"order": "the ground state's order (spins opposed in all of the Os–Os pairs at 5.85 Å, all at 6.49 Å and none at 8.38 Å)", "energy_meV_per_magnetic_atom": -15.8}, {"order": "spins opposed in none of the Os–Os pairs at 5.85 Å, all at 6.49 Å and none at 8.38 Å", "energy_meV_per_magnetic_atom": -15.1}, {"order": "spins opposed in all of the Os–Os pairs at 5.85 Å, all at 6.49 Å and all at 8.38 Å", "energy_meV_per_magnetic_atom": -13.5}, {"order": "spins opposed in none of the Os–Os pairs at 5.85 Å, all at 6.49 Å and all at 8.38 Å", "energy_meV_per_magnetic_atom": -13.2}, {"order": "parallel spins", "energy_meV_per_magnetic_atom": 0}]}, "ground_state": {"method": "r²SCAN+rVV10", "program": "dft", "energy_above_hull_meV_per_atom": 66}, "notes_on_the_results": {"notes": ["By their coarse meshes of k-points, the list's energies can be several meV off.", "The crystal's strongest bonds, judged by their lengths, formed layers before its relaxation, and now form a three-dimensional network.", "Spins are opposed in all of the Os–Os pairs at 5.82 Å and in all at 6.49 Å. The spins form alternating (1 −1 0) layers, 5.1 Å apart.", "This is the lowest state found from 16 collinear starts. The list's distances and energies, per Os, are from rougher runs with fewer k-points, on the structure relaxed from parallel spins. With the two compared states relaxed and with the full k-points, this state lies 17.9 meV per Os below parallel spins. The list leaves out further states, from −7.4 up."]}}